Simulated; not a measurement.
{"material": "amorphous In₆₀Mg₂₉Ga₁₁ oxide", "family": "amorphous oxide semiconductors", "design": {"base": "In", "second": "Mg", "second_percent": 29, "third": "Ga", "third_percent": 11, "fourth": null, "fourth_percent": 0}, "nominal_atomic_percent": {"Ga": 4.67, "In": 25.48, "Mg": 12.31, "O": 57.54}, "method": "One cell of this glass, which learned potentials quenched from the melt and DFT then relaxed. One cell's values scatter about the glass's. Springs kept the hot anions from pairing. So fast a quench leaves more disorder than a real glass has, and the composition may really crystallise or unmix. VASP then calculated the cells in r²SCAN+rVV10 at one k-point, without spin. A cell counts as relaxed if no force is over 0.15 eV/Å. A learned potential proposes how the ions follow a strain or a field, and directions in which it slides are pinned. That can leave one cell's modulus a fifth too high. The moduli are Voigt's averages, an upper bound. Neighbours are counted within 1.32 times the cation's usual distance to its three nearest anions, and their means are over the cations. The mean bond length averages each kind of bond's median. The formation energy is from the elements' crystals and molecules, whose runs had their own cutoff and k-meshes, with no correction. The electrons' responses are plain r²SCAN's. The spectrum is of independent electrons on a finer mesh, with the empty bands raised by HSE06's shift. Tauc's line is fitted where α is 30,000 to 200,000 per cm, and no gap is given where it ends well below the cells' lowest transitions. The index is at 633 nm, from ε∞ in a finite field, with that spectrum's dispersion.", "check_against_measurements": {"summary": "Against measurements on dense films and bulk glasses of oxides and oxynitrides, this method's mean error, and its root-mean-square error in a change, were: density 1% low and 5% (45 cases); Young's modulus 18% low and 21% (29 cases); index 1% high and 3% (34 cases); dielectric constant κ 3% low and 37% (76 cases); Tauc gap 13% low and 23% (31 cases, and 1 with no value). Over amorphous materials of all sorts, they were 1% high and 2% for 50 bond lengths, and 1% high and 13% for 53 coordination numbers. No formation energy or thermal conductivity was compared.", "properties": {"density": {"bar": "met", "least_change_taken_as_resolved": "12%"}, "Young's modulus": {"bar": "missed, with an error in a change of 21% (23% among films), against a bar of 11% and 64% for predicting no change", "least_change_taken_as_resolved": "26%"}, "refractive index": {"bar": "missed, with an error in a change of 4.1% among films, against a bar of 3.5% and 19% for predicting no change", "least_change_taken_as_resolved": "7%"}, "dielectric constant κ": {"bar": "missed, with an error in a change of 37% (45% among films), against a bar of 15% and 90% for predicting no change", "least_change_taken_as_resolved": "57%"}, "mean bond length": {"bar": "missed, with an error in a change of 2.7% among films, against a bar of 2% and 22% for predicting no change", "least_change_taken_as_resolved": "4%"}, "mean coordination number": {"bar": "missed, with an error in a change of 13% (15% among films), against a bar of 10% and 69% for predicting no change", "least_change_taken_as_resolved": "17%"}}}, "atoms_in_the_cell": {"Ga": 5, "In": 25, "Mg": 12, "O": 57}, "density_g_per_cm3": 5.856, "youngs_modulus_gpa": 127.256, "mean_coordination": 5.262, "mean_bond_length_angstrom": 2.108, "formation_energy_ev_per_atom": -2.076, "bulk_modulus_gpa": 111.896, "shear_modulus_gpa": 48.554, "failures": [], "structure_from_the_learned_potential": {"cubic_cell_side_angstrom": 10.807, "positions_angstrom": {"Ga": [[9.722, 4.374, 7.002], [7.056, 1.91, 10.021], [1.75, 6.71, 7.205], [1.446, 3.741, 5.767], [4.792, 10.103, 9.534]], "In": [[4.64, 5.647, 1.528], [6.635, 3.715, 6.685], [10.284, 9.679, 0.899], [10.129, 8.97, 6.759], [1.496, 6.643, 1.01], [3.927, 2.022, 0.375], [7.422, 5.291, 3.919], [6.748, 10.687, 6.61], [2.864, 2.845, 3.233], [7.221, 5.023, 9.683], [3.734, 10.689, 4.067], [7.354, 7.069, 6.682], [8.592, 9.96, 3.788], [1.645, 4.084, 8.927], [5.696, 8.044, 3.423], [0.711, 1.831, 0.582], [1.684, 9.585, 9.263], [9.948, 1.091, 8.54], [3.793, 1.771, 7.435], [4.303, 8.882, 6.69], [7.815, 9.345, 9.233], [6.41, 2.189, 3.863], [8.787, 2.187, 1.881], [9.947, 6.815, 9.498], [2.226, 7.433, 4.161]], "Mg": [[10.118, 7.433, 4.055], [1.325, 0.716, 6.082], [4.074, 6.974, 9.625], [4.418, 5.429, 5.097], [4.625, 4.464, 8.61], [8.137, 7.145, 1.541], [6.325, 10.303, 1.436], [0.637, 10.73, 3.434], [10.422, 4.657, 3.177], [3.074, 9.265, 1.33], [9.802, 4.219, 10.66], [9.305, 2.166, 5.184]], "O": [[6.458, 6.269, 2.223], [2.719, 4.375, 4.651], [2.951, 5.739, 8.48], [1.9, 1.249, 4.284], [1.792, 2.435, 7.032], [4.708, 9.629, 2.36], [10.656, 3.695, 4.905], [8.041, 3.159, 0.206], [8.274, 5.034, 6.018], [3.63, 3.856, 1.536], [6.25, 5.625, 7.821], [4.537, 3.589, 6.824], [4.557, 1.633, 3.365], [5.317, 0.482, 8.174], [10.526, 3.481, 1.6], [6.119, 9.268, 10.451], [10.06, 0.331, 4.876], [6.489, 3.16, 8.795], [8.322, 0.583, 9.937], [8.31, 3.213, 3.623], [0.766, 7.805, 8.377], [0.913, 6.295, 2.943], [3.401, 2.902, 9.34], [0.593, 10.475, 7.551], [0.279, 0.118, 10.142], [5.231, 5.46, 10.282], [1.278, 8.668, 0.455], [3.233, 10.739, 6.295], [7.419, 8.829, 2.444], [8.801, 7.768, 8.04], [8.622, 5.864, 0.149], [3.289, 10.619, 10.465], [9.243, 4.921, 8.698], [10.305, 0.712, 1.926], [0.634, 7.539, 5.628], [0.777, 5.008, 7.102], [5.85, 4.1, 4.559], [5.769, 1.177, 0.312], [0.637, 5.49, 10.37], [4.001, 6.63, 3.422], [9.044, 8.415, 10.728], [7.146, 1.747, 5.78], [2.381, 1.456, 1.628], [5.468, 9.727, 5.054], [7.469, 0.705, 2.722], [3.26, 7.135, 6.084], [0.151, 2.807, 9.651], [9.525, 2.543, 7.103], [3.664, 8.714, 8.706], [6.282, 8.783, 7.522], [3.457, 7.236, 0.681], [8.718, 8.377, 5.271], [9.085, 6.119, 3.103], [6.14, 6.75, 5.047], [8.626, 10.426, 7.513], [10.289, 9.038, 2.912], [2.215, 9.381, 3.341]]}}, "structure_relaxed_by_dft": {"cubic_cell_side_angstrom": 10.784, "positions_angstrom": {"Ga": [[9.703, 4.363, 6.975], [7.026, 1.888, 9.992], [1.746, 6.7, 7.191], [1.453, 3.725, 5.758], [4.78, 10.058, 9.511]], "In": [[4.627, 5.641, 1.522], [6.618, 3.695, 6.662], [10.253, 9.664, 0.898], [10.098, 8.985, 6.722], [1.491, 6.629, 1.004], [3.914, 1.997, 0.399], [7.406, 5.281, 3.907], [6.733, 10.667, 6.6], [2.835, 2.851, 3.223], [7.208, 5.004, 9.673], [3.737, 10.676, 4.053], [7.34, 7.047, 6.671], [8.573, 9.938, 3.771], [1.643, 4.072, 8.907], [5.685, 8.034, 3.409], [0.715, 1.829, 0.581], [1.681, 9.569, 9.244], [9.927, 1.1, 8.53], [3.788, 1.758, 7.459], [4.304, 8.843, 6.662], [7.796, 9.321, 9.216], [6.391, 2.193, 3.831], [8.765, 2.182, 1.859], [9.935, 6.805, 9.466], [2.22, 7.41, 4.148]], "Mg": [[10.098, 7.42, 4.045], [1.342, 0.718, 6.089], [4.068, 6.953, 9.599], [4.407, 5.427, 5.084], [4.615, 4.446, 8.594], [8.124, 7.132, 1.529], [6.321, 10.277, 1.427], [0.64, 10.711, 3.438], [10.412, 4.649, 3.164], [3.062, 9.243, 1.328], [9.789, 4.214, 10.626], [9.279, 2.148, 5.167]], "O": [[6.451, 6.251, 2.213], [2.708, 4.39, 4.632], [2.953, 5.721, 8.461], [1.899, 1.258, 4.297], [1.783, 2.431, 7.048], [4.696, 9.619, 2.346], [10.632, 3.671, 4.89], [8.013, 3.162, 0.192], [8.255, 5.036, 5.989], [3.609, 3.85, 1.527], [6.23, 5.611, 7.805], [4.515, 3.565, 6.808], [4.538, 1.647, 3.332], [5.339, 0.495, 8.188], [10.513, 3.475, 1.59], [6.107, 9.221, 10.439], [10.046, 0.302, 4.898], [6.468, 3.143, 8.763], [8.312, 0.568, 9.953], [8.292, 3.204, 3.606], [0.769, 7.799, 8.367], [0.911, 6.276, 2.938], [3.388, 2.88, 9.342], [0.599, 10.46, 7.541], [0.279, 0.123, 10.125], [5.219, 5.443, 10.263], [1.271, 8.655, 0.457], [3.247, 10.715, 6.305], [7.409, 8.811, 2.421], [8.794, 7.761, 8.01], [8.622, 5.854, 0.148], [3.276, 10.61, 10.434], [9.219, 4.914, 8.672], [10.283, 0.716, 1.939], [0.625, 7.533, 5.619], [0.774, 5.001, 7.082], [5.827, 4.093, 4.541], [5.761, 1.17, 0.344], [0.645, 5.468, 10.338], [3.993, 6.622, 3.4], [9.022, 8.395, 10.703], [7.122, 1.733, 5.747], [2.365, 1.425, 1.648], [5.478, 9.716, 5.036], [7.454, 0.7, 2.712], [3.256, 7.106, 6.062], [0.138, 2.802, 9.624], [9.47, 2.531, 7.086], [3.65, 8.686, 8.676], [6.267, 8.762, 7.516], [3.451, 7.232, 0.67], [8.677, 8.368, 5.253], [9.073, 6.11, 3.09], [6.113, 6.742, 5.039], [8.604, 10.423, 7.505], [10.276, 9.021, 2.91], [2.212, 9.365, 3.348]]}}, "run_times": ["melt and quench on the learned potential PET-MAD-S 1.6 (with VASP's single points, to correct its pressure), 6 runs (99 to 101 atoms): 2,098 to 4,823 s each on 16 vCPUs (AMD EPYC, Intel Xeon).", "r²SCAN+rVV10 relaxation in VASP, 6 runs (99 to 101 atoms): 2,378 to 9,893 s each on 16 vCPUs (AMD EPYC, Intel Xeon).", "r²SCAN response to a field in VASP, 4 runs (99 to 101 atoms): 1,477 to 2,911 s each on 16 vCPUs (AMD EPYC).", "r²SCAN+rVV10 force constants in VASP, 4 runs (99 to 101 atoms): 1,298 to 3,538 s each on 16 vCPUs (AMD EPYC, Intel Xeon).", "r²SCAN+rVV10 elastic constants in VASP, 6 runs (99 to 101 atoms): 2,681 to 10,919 s each on 16 vCPUs (AMD EPYC).", "HSE06 levels in VASP, 4 runs (99 to 101 atoms): 218 to 476 s each on 16 vCPUs (AMD EPYC).", "r²SCAN optical spectrum in VASP, 4 runs (99 to 101 atoms): 1,532 to 5,495 s each on 16 vCPUs (AMD EPYC)."]}